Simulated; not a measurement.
{"material": "amorphous Zn₆₀Sn₄₀ oxide", "nominal_atomic_percent": {"O": 58.33, "Sn": 16.67, "Zn": 25.0}, "how_its_cells_were_made": "The learned potential PET-MAD-S 1.6 cooled 6 melts of about 102 atoms (starting temperature 3100 to 3500 K) at 68 to 77 K/ps, with its pressure corrected to DFT's, to 45% of their starting temperature, and then to 300 K in a few ps. VASP, in r²SCAN+rVV10 without spin, then relaxed each glass's atoms and volume at 0 K. Springs kept the hot anions from pairing. So fast a quench leaves more disorder than a real glass has, and the composition may really crystallise or unmix.", "cells": 6, "density": {"method": "The volume that VASP's r²SCAN+rVV10 gave after the learned potential's quench.", "known_error": "It was 4% from the measured density (root mean square) in 45 oxide glasses and dense films.", "g_per_cm3": 6.18}, "thermal_conductivity": {"method": "Calculated by the harmonic theory of Allen and Feldman, in r²SCAN+rVV10 without spin, by our plane-wave PAW DFT code. That relaxed each cell's atoms again at its volume, to 0.003 eV/Å, and found its force constants by perturbation theory, at 500 eV and Γ. They were interpolated to 4×4×4 wavevectors, with the long-ranged forces of the Born charges. A mode's diffusivity sums its couplings to the others by the heat flux, and we gave that sum's delta function a Gaussian's standard deviation of 0.95 to 1 meV, which is four spacings of the lower half of the modes. The modes have Bose–Einstein statistics, and the structure is frozen at every temperature. Anharmonicity, the long free paths of sound waves, any electrons' heat and a film's interfaces are left out.", "known_error": "It usually reads low, and it failed its check on films. For about 55 bulk oxide glasses at room temperature, it gave a median 0.8 of the measured value, and 0.65 to 1.1 for eight in ten. About a quarter of those were measured as diffusivities, which we multiplied by our own heat capacities. For 19 oxide and nitride films the median was 0.8 too, but that range was 0.5 to 1.6, and it predicted the changes between one laboratory's films no better than assuming none. In–Zn and In–Ga–Zn oxides read 0.45 to 0.75, and no oxide of Hf or Zr could be checked. Other temperatures are nearly unchecked, and the cold values can be much lower still, as Si₃N₄'s was at 100 K.", "numerical_tests": "In tests on three to fourteen oxide cells each, other k-points, a higher cutoff or HSE06 moved the value at 300 K by under 2%. Twice the atoms moved Al₂O₃'s by 2%, and SiO₂'s by −1 ± 8%. VASP's force constants, with our own sum, agreed within 3% in two cells.", "cautions": ["Some of these results are doubtful; see the notes after them."], "at_300_k_w_per_m_k": 0.83, "its_standard_error_over_the_cells": 0.007, "by_cell_at_300_k_w_per_m_k": {"1": 0.832, "2": 0.82, "3": 0.812, "4": 0.822, "5": 0.836, "6": 0.86}, "thermal_diffusivity_at_300_k_mm2_per_s": 0.313, "by_temperature_w_per_m_k": {"100 K": 0.474, "150 K": 0.619, "200 K": 0.717, "250 K": 0.784, "300 K": 0.83, "400 K": 0.886, "500 K": 0.916, "600 K": 0.934}, "notes_on_the_results": {"cautions": ["In cells 1 and 4, the Bragg reflections are near or over our limit for a glass, so there may be some crystalline order."]}}, "minimum_thermal_conductivity": {"method": "Cahill and Pohl's formula, for comparison, with the speeds of sound from Voigt's averages of VASP's r²SCAN+rVV10 elastic constants. For those a learned potential proposed how the ions follow a strain.", "known_error": "For about 75 oxides and nitrides, the value at 300 K was a median 1.0 times the measured one, and 0.7 to 1.6 for eight in ten. Such cells' Young's moduli average about a fifth under the measured ones, so the speeds are probably a tenth low.", "longitudinal_and_transverse_speeds_km_per_s": [5.19, 2.61], "at_300_k_w_per_m_k": 0.97, "at_high_temperature_w_per_m_k": 1.1}, "thermodynamics": {"method": "Our harmonic sums over the same r²SCAN+rVV10 modes of our DFT code, at constant volume.", "known_error": "They weren't checked against measurements. They leave out anharmonicity, expansion, the glass transition and the configurational entropy.", "heat_capacity_j_per_g_k": {"100 K": 0.195, "150 K": 0.281, "200 K": 0.347, "250 K": 0.395, "300 K": 0.429, "400 K": 0.473, "500 K": 0.497, "600 K": 0.512}, "vibrational_entropy_at_300_k_j_per_k_and_mole_of_atoms": 21.8, "zero_point_energy_mev_per_atom": 62.6}, "vibrations": {"method": "Our sums over the same harmonic r²SCAN+rVV10 modes and Allen–Feldman diffusivities of our DFT code, with the cells pooled. A participation ratio is 1 where all atoms share a mode's energy equally.", "known_error": "They weren't checked against measurements. In four cells of various glasses, VASP's wavenumbers agreed within about 5 cm⁻¹ (root mean square). So small a cell describes the lowest band poorly, and overstates a localised mode's participation ratio.", "columns": ["per cent of the modes", "their mean diffusivity in mm²/s", "per cent of the conductivity at 300 K", "their mean participation ratio at Γ", "per cent of the infrared intensity at Γ, by the Born charges of every cell"], "by_wavenumber_per_cm": {"0 to 50": [1.8, 0.868, 6.4, 0.17, 0.3], "50 to 100": [9.3, 0.451, 16.9, 0.28, 1.5], "100 to 150": [12.5, 0.394, 19.5, 0.33, 2.2], "150 to 200": [10.0, 0.381, 14.6, 0.37, 4.0], "200 to 250": [9.0, 0.323, 10.8, 0.39, 5.9], "250 to 300": [7.8, 0.231, 6.4, 0.39, 6.9], "300 to 350": [6.1, 0.195, 4.0, 0.28, 12.1], "350 to 400": [5.7, 0.208, 3.7, 0.25, 12.8], "400 to 450": [5.9, 0.215, 3.7, 0.24, 13.7], "450 to 500": [6.0, 0.237, 3.8, 0.26, 12.4], "500 to 550": [6.5, 0.232, 3.7, 0.25, 9.2], "550 to 600": [6.1, 0.222, 3.1, 0.22, 7.3], "600 to 650": [5.4, 0.192, 2.1, 0.18, 5.1], "650 to 700": [4.4, 0.121, 1.0, 0.13, 2.9], "700 to 750": [2.4, 0.06, 0.2, 0.06, 2.0], "750 to 800": [1.0, 0.028, 0.0, 0.04, 1.2], "800 to 850": [0.2, 0.008, 0.0, 0.02, 0.3]}}, "dielectric_response": {"method": "Perturbation theory in r²SCAN+rVV10 by our DFT code, on a shifted 2×2×2 mesh, with the ions' part from the harmonic modes at Γ. One soft mode can dominate that part in a cell, so these are medians over every cell.", "known_error": "These weren't themselves checked against measurements. In 356 oxide cells both constants were a median 2% above those of a method in VASP, whose static constant erred by about 25% against measured oxides. That one was 1.6 to 1.8 times too high for five of nine films with much La or Zr, and only 0.4 to 0.6 of the four highest measured constants, those of Nb₂O₅, SrTa₂O₆, LaLuO₃ and a bismuth borate.", "electronic_dielectric_constant": 4.34, "static_dielectric_constant": 15.2, "mean_born_charges_e": {"O": -2.08, "Sn": 4.01, "Zn": 2.17}}, "run_times": ["r²SCAN+rVV10 relaxation, perturbation theory with a field and Allen–Feldman sums in our DFT code, 6 runs (101 to 103 atoms): 561 to 783 s each on 16 vCPUs (AMD EPYC)."]}